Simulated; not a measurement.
{"formula": "Ba3(BO3)(PO4)", "space_group": "P6_3mc", "property": "surface energy and band edges", "of": {"face": "(1 1 -2 1)", "terminations": ["O (out of OP), with O at 0.84 Å, Ba (out of BaO) at 1.05 Å, O at 1.23 Å, OP at 1.34 Å, BaO at 1.63 Å and BaBO at 2.04 Å beneath it as cut", "O, with O (out of BaO) at 0.74 Å, BaBO at 1.16 Å, O at 1.36 Å, BaO at 1.58 Å, P (out of OP) at 1.87 Å and O at 1.97 Å beneath it as cut"]}, "method": {"name": "r²SCAN on a slab", "program": "dft"}, "notes": ["Those differ slightly, which adds to the error of any difference between the runs, and can by itself fail a check.", "The cut isn't flat, but goes round some atoms.", "The cut breaks 25.1 Ba–O (2.74 to 3.19 Å) bonds per nm², for the two new faces together.", "The slab's two sides differ, so its energy and stress are their means, and any pair of numbers is in the order of the terminations.", "The slab is bare and stoichiometric. A learned potential (PET-OMat) chose its cut.", "The remaining notes are on the crystal's structure and ground state.", "The gap in r²SCAN is typically 20 to 30% too narrow, by our tests."], "caution": "Some of these results are doubtful; see the notes after them.", "values": {"mean_surface_energy_J_per_m2": null, "ionisation_energy_eV": null, "electron_affinity_eV": null}, "structure": {"cell": {"a": 5.521, "c": 14.723}, "sites": [["Ba", "2a", 0, 0, 0], ["Ba", "2b", "1/3", "2/3", 0.1213], ["Ba", "2b", "1/3", "2/3", 0.8374], ["B", "2b", "1/3", "2/3", 0.4787], ["P", "2a", 0, 0, 0.2231], ["O", "2a", 0, 0, 0.3276], ["O", "6c", 0.1511, 0.8489, 0.6866], ["O", "6c", 0.4786, 0.5214, 0.478]], "relaxed_in": "r²SCAN", "starting_structure": "a calculated one from the Materials Project", "slab": {"atoms": 144, "thickness_A": 16.3, "surface_cell": {"a": 9.56, "b": 15.72, "gamma": 72.3}}}, "ground_state": {"method": "r²SCAN", "program": "dft", "energy_above_hull_meV_per_atom": 29, "magnetic_order": "none"}, "notes_on_the_results": {"notes": ["As cut, the slab has an electric field inside, from a polar cut or from charge that passes between its sides, and it wasn't relaxed. Another termination of this face needn't have one. Such a field tilts a slab's levels, and makes its energy depend on its thickness. So its figures are unreliable, and none is given as a value."], "on_the_method": {"known_error": "None applies, since it gives no value."}}, "run_times": {"this_property": ["The learned potential PET-OMat, first guess at the structure, which DFT may not use (24 atoms): 8 s on 4 vCPUs (Intel Xeon).", "The learned potential PET-OMat, screening and relaxations of candidate slabs, 5 runs: from 3.9 min (at most 128 atoms, 1 face) to 17 min (at most 128 atoms, 11 faces) on 16 vCPUs, summing to 36 min.", "r²SCAN single point, 2 runs (48 atoms, cell with vacuum): 39 s (16 k-points) and 1.7 min (100 k-points) on 16 vCPUs (AMD EPYC).", "r²SCAN single point, 6 runs (24 atoms): from 17 s (32 k-points) to 2.6 min (108 k-points) on 4 vCPUs (AMD EPYC), summing to 9.6 min.", "r²SCAN single point, 16 runs: from 26 s (24 atoms, 500 k-points) to 11 min (120 atoms, 40 k-points, cell with vacuum) on 16 vCPUs (AMD EPYC), summing to 77 min.", "r²SCAN relaxation in a fixed cell, 5 runs (cell with vacuum): from 1.8 min (72 atoms, 3 k-points, 10 steps) to 10 min (120 atoms, 21 k-points, 12 steps) on 16 vCPUs (AMD EPYC), summing to 21 min.", "r²SCAN single point with band energies (120 atoms, 40 k-points, bands at 18 k-points, cell with vacuum): 21 min on 16 vCPUs (AMD EPYC).", "r²SCAN single point with band energies (24 atoms, 32 k-points, bands at 1 k-point): 25 s on 4 vCPUs (AMD EPYC).", "HSE06 single point with band energies (24 atoms, 32 k-points, bands at 2 k-points): 46 s on 16 vCPUs (AMD EPYC).", "Together these used 43 vCPU-hours.", "These runs were for 5 cuts of its faces together."]}}